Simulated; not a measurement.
{"formula": "In3BrCl5", "space_group": "Cmmm", "property": "Bader charges", "method": {"name": "r²SCAN+rVV10, with Bader's analysis of the density", "program": "our DFT code", "known_error": "In our tests on over 100 crystals, our DFT code's and VASP's mean charges of an element differed by 0.01 e in the median, and by about 0.3 e at most, in perchlorates, where our DFT code's match a calculation with all the electrons."}, "notes": ["Sites are numbered by element in the order of the structure's list, and are given only where an element's atoms differ by 0.05 e or more.", "A Bader charge is not an oxidation state: in a salt it's usually smaller, and in an alloy it also counts how the atoms share the space.", "Our own script averages the atoms' charges, and gives any maximum of the density on a bond between two like atoms of a non-metal or metalloid to those atoms.", "The remaining notes are on the crystal's structure and ground state.", "The gap of a halide in r²SCAN+rVV10 is typically 25 to 35% too narrow, by our tests."], "structure": {"cell": {"a": 9.515, "b": 29.972, "c": 3.901}, "sites": [["In", "2a", 0, 0, 0], ["In", "2c", 0.5, 0, 0.5], ["In", "4i", 0, 0.3355, 0], ["In", "4j", 0, 0.1757, 0.5], ["Br", "4i", 0, 0.1116, 0], ["Cl", "4h", 0.2426, 0, 0.5], ["Cl", "4i", 0, 0.2331, 0], ["Cl", "4i", 0, 0.4426, 0], ["Cl", "8q", 0.2422, 0.3214, 0.5]], "relaxed_in": "r²SCAN+rVV10", "starting_structure": "a calculated one from the Alexandria database"}, "values": {"mean_charges_e": {"In": 1.26, "Br": -0.56, "Cl": -0.65}, "charges_of_unlike_sites_e": {"In1": 0.83, "In2": 1.73, "In3": 0.84, "In4": 1.67}, "mean_basin_volumes_Å3": {"In": 22.0, "Br": 38.8, "Cl": 32.2}}, "ground_state": {"method": "r²SCAN+rVV10", "program": "our DFT code", "energy_above_hull_meV_per_atom": 77, "magnetic_order": "none"}, "notes_on_the_results": {"notes": ["The basins leave out 4% of the cell, where the density is under 0.001 electrons per bohr³."]}, "run_times": {"this_property": ["Our DFT code, r²SCAN+rVV10 single point with Bader charges (18 atoms, 72 k-points): 17 s on 16 vCPUs (Intel Xeon)."]}}